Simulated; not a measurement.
{"formula": "TmAlGe", "space_group": "Cmcm", "property": "Bader charges", "method": {"name": "r²SCAN, with Bader's analysis of the density", "program": "our DFT code", "known_error": "In our tests on ten compounds of lanthanides with 4f in the core, our DFT code's charge on the lanthanide was 0.03 to 0.08 e higher than VASP's, and no other element's differed by more."}, "notes": ["A Bader charge is not an oxidation state: in a salt it's usually smaller, and in an alloy it also counts how the atoms share the space.", "Our own script averages the atoms' charges, and gives any maximum of the density on a bond between two like atoms of a non-metal or metalloid to those atoms.", "Electrons between the atoms, as in an electride, count as an atom's unless the density has a maximum there.", "The remaining notes are on the crystal's structure and ground state.", "Tm is calculated as trivalent, with its 4f electrons held in the core, so their moment and levels are left out. Its PAW file is pslibrary's, regenerated with an added f projector that was set by agreement with VASP."], "values": {"mean_charges_e": {"Tm": 1.48, "Al": 0.64, "Ge": -2.12}, "mean_basin_volumes_Å3": {"Tm": 16.1, "Al": 14.5, "Ge": 27.7}}, "structure": {"cell": {"a": 4.004, "b": 10.286, "c": 5.67}, "sites": [["Tm", "4c", 0, 0.3108, 0.25], ["Al", "4a", 0, 0, 0], ["Ge", "4c", 0, 0.6081, 0.25]], "relaxed_in": "r²SCAN", "starting_structure": "a calculated one from the Materials Project"}, "ground_state": {"method": "r²SCAN", "program": "our DFT code", "energy_above_hull_meV_per_atom": 0, "magnetic_order_without_4f_moments": "none"}, "run_times": {"this_property": ["Our DFT code, r²SCAN single point with Bader charges (6 atoms, 750 k-points): 23 s on 4 vCPUs (AMD EPYC)."]}}